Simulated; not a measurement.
{"formula": "Ag2BeSnSe4", "space_group": "I-42m", "property": "point defect", "of": {"defect": "Al on Be's site"}, "method": {"name": "DD-RSH-CAM supercell at one k-point, with the atoms held where r²SCAN+rVV10 left them after a search in PBEsol, and corrected for its size", "program": "VASP 6.6.1, with our DFT code for the band gap and the permittivities, and pydefect 0.10.1 for the correction", "known_error": "Seventeen donors' levels were 0.19 eV from measured ones on average, but the six deeper than 0.1 eV were 0.4 off and the worst 1.7."}, "notes": ["Those differ slightly, which adds to the error of any difference between the runs, and can by itself fail a check.", "Only the nearest neighbours are listed, so longer bonds may be left out.", "The remaining notes are on the crystal's structure and ground state.", "The ground state's two gaps alone don't show whether spin–orbit coupling has inverted the bands.", "r²SCAN+rVV10 puts Cu's and Ag's filled d levels too high, so such a compound's gap is typically 0.6 to 1.1 eV too narrow, and can close."], "caution": "Some of these results are doubtful; see the notes after them.", "values": {"host_band_gap_eV": 0.9, "stable_charges": [1, 0], "further_charges_may_be_stable": true, "transition_levels": [{"charges": "+1/0", "above_valence_band_eV": null, "below_conduction_band_eV": null}]}, "structure": {"cell": {"a": 5.52, "c": 12.643}, "sites": [["Ag", "4d", 0, 0.5, 0.25], ["Be", "2a", 0, 0, 0], ["Sn", "2b", 0, 0, 0.5], ["Se", "8i", 0.2254, 0.2254, 0.1116]], "relaxed_in": "r²SCAN+rVV10", "starting_structure": "a calculated one, made by putting other elements into a structure from the Materials Project or the Crystallography Open Database and relaxing it with the learned potential PET-OMat"}, "ground_state": {"method": "r²SCAN+rVV10", "program": "our DFT code", "energy_above_hull_meV_per_atom": 54, "magnetic_order": "none"}, "notes_on_the_results": {"notes": ["Charges from +1 to −1 were calculated, in a supercell of 48 atoms whose images lie 10.8 Å apart. There, at one mean-value k-point, away from Γ, VASP relaxed ten defect structures with PBEsol, and then, with r²SCAN+rVV10, the best at each charge that the defect held. A relaxation stops, often at its first step in the second functional, once it is predicted to gain under 4 meV more in the first or 8 meV in the second, and that gain is counted. One that runs out of steps may have up to 50 meV left. The size correction (after Kumagai and Oba) uses a static permittivity of 9.5 to 12.0 by axis, from our DFT code's perturbation theory with r²SCAN. That functional gives this crystal a direct gap of only 0.19 eV, so the permittivity is a rough one, from a coarse k-mesh that avoids the points of high symmetry.", "VASP then ran DD-RSH-CAM on two of the defect's structures and on the perfect cell, with the atoms held. Those are the states that were stable in r²SCAN or might become so, and the hybrid hasn't tested any other charge. The valence-band top is the perfect cell's highest level, moved by r²SCAN's step from its k-point to the true top, and the gap of 0.9 eV is DD-RSH-CAM's by our DFT code. These values leave out spin–orbit coupling, which narrows the ground state's gap by 0.06 eV. DD-RSH-CAM's share of exact exchange falls from 100% at short range to 10% at long range, which is the inverse of the crystal's electronic permittivity, and is half way between at 0.4 Å.", "As the Fermi level rises through the gap, the defect's charge goes from +1 to 0. (+1/0) isn't settled: at a charge of 0, not every starting structure settled in the search for a distortion that traps its electron. It isn't known whether the defect can turn negative.", "Counting from the valence-band top, the study from r²SCAN+rVV10's energies, in HSE06's gap of 0.7 eV, has (+1/0) not settled.", "At a charge of +1, it has 4 Se at 2.39 Å, where Be had 4 Se at 2.26 Å.", "In DD-RSH-CAM some of the charge is in a band at a charge of 0, so that state is left out.", "These further numbers aren't settled. A state at a charge of 0 isn't counted, since some of the charge is in a band. If it is counted, then by DD-RSH-CAM's own states, at +1 and 0, (+1/0) lies 0.18 eV inside the conduction band. The energy of so spread an electron depends on the cell. At its one k-point, the perfect crystal's lowest empty level lies 0.52 eV above the conduction-band bottom, and the electron gains up to 0.18 eV by exchange with itself."]}, "run_times": {"this_property": ["Our DFT code, r²SCAN DFPT permittivity and Born charges with their ground state (8 atoms, 200 k-points, 600-point k-mesh for the density and further k-points of its own for the field's response): 4.6 min on 4 vCPUs (Intel Xeon Platinum 8375C).", "Our DFT code, RPA@r²SCAN dielectric matrix at one q-point with its ground state (8 atoms, 4 k-points, 804 empty bands, 150 eV screening cutoff): 25 s on 16 vCPUs (Intel Xeon).", "Our DFT code, DD-RSH-CAM single point, 2 runs (8 atoms, 75 k-points): 47 to 83 s each on 16 vCPUs (AMD EPYC).", "Our DFT code, DD-RSH-CAM's screened stand-in single point with band energies, 2 runs (8 atoms, 75 k-points): 35 s (bands at 3 k-points) and 55 s (bands at 1 k-point) on 16 vCPUs.", "Our DFT code, r²SCAN single point, 2 runs (8 atoms): 7 s (75 k-points) and 14 s (200 k-points) on 4 vCPUs (AMD EPYC).", "Our DFT code, r²SCAN single point with band energies, 3 runs (8 atoms, 147 k-points): from 9 s (bands at 3 k-points) to 18 s (bands at 70 k-points) on 4 vCPUs (AMD EPYC), summing to 37 s.", "Our DFT code, HSE06 single point with band energies, 2 runs (8 atoms, 75 k-points): 51 s (bands at 1 k-point) and 80 s (bands at 3 k-points) on 16 vCPUs (AMD EPYC).", "Our DFT code, HSE06 single point (8 atoms, 75 k-points): 19 s on 16 vCPUs (AMD EPYC).", "Our DFT code, r²SCAN single point with band energies (8 atoms, 147 k-points, bands at 4 k-points): 10 s on 4 vCPUs (Intel Xeon 6975P-C).", "Our DFT code, r²SCAN DFPT permittivity and Born charges with their ground state (8 atoms, 75 k-points): 32 min on 4 vCPUs (Intel Xeon Platinum 8124M).", "Our DFT code, r²SCAN DFPT Γ-point phonons with their ground state (8 atoms, 75 k-points): 54 min on 4 vCPUs (Intel Xeon 6975P-C).", "pydefect, finite-size charge corrections, 11 runs: 2 s each on 4 vCPUs (AMD EPYC), summing to 22 s.", "Its runs, timed or not, include those on the perfect crystal, and the semilocal search for the defect's structures."]}}